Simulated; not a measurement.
{"formula": "CdSnSCl2", "space_group": "Cmcm", "property": "spin–orbit splittings at the band edges", "method": {"name": "r²SCAN with spin–orbit coupling", "program": "dft", "known_error": "In our tests on 11 semiconductors with no atom heavier than tellurium, r²SCAN's split-off energies were typically 5% under the measured ones (in Carrier and Wei, arXiv:cond-mat/0403409), while its gaps are usually too narrow, and its spin splittings have had only one test against measurement (Sakano et al., arXiv:1205.3005)."}, "notes": ["The bands, and so the gap, were made self-consistent with spin–orbit coupling, with no atom moved.", "The crystal has an inversion, which with time reversal keeps every level twofold, so no band's spins are split.", "Coordinates of k are in the reciprocal axes of the conventional cell.", "The remaining notes are on the crystal's structure and ground state.", "The gap in r²SCAN+rVV10 is typically 20 to 30% too narrow, by our tests."], "structure": {"cell": {"a": 3.982, "b": 12.956, "c": 9.551}, "sites": [["Cd", "4a", 0, 0, 0], ["Sn", "4c", 0, 0.2957, 0.25], ["S", "4c", 0, 0.9309, 0.25], ["Cl", "8f", 0, 0.3602, 0.5431]], "relaxed_in": "r²SCAN+rVV10", "starting_structure": "a calculated one from the Open Quantum Materials Database"}, "values": {"r²SCAN_gap_without_the_coupling_eV": 2.85, "r²SCAN_gap_with_the_coupling_eV": 2.85, "valence_top_at": "near k = (0, 1, 0.46)", "conduction_bottom_at": "Γ", "valence_spin_splitting_meV": 0, "valence_spin_splitting_coefficient_α_eV_Å": 0, "conduction_spin_splitting_meV": 0, "conduction_spin_splitting_coefficient_α_eV_Å": 0}, "measured": ["Measured on CdSnSCl2 (orthorhombic): band gap 2.87 eV."], "ground_state": {"method": "r²SCAN+rVV10", "program": "dft", "energy_above_hull_meV_per_atom": 0, "magnetic_order": "none"}, "notes_on_the_results": {"notes": ["Without the coupling, neither edge is a threefold level that lies clear of the other bands, so no split-off energy is given."]}, "run_times": {"this_property": ["r²SCAN single point, 2 runs (10 atoms): 6 s (48 k-points) and 13 s (160 k-points) on 4 vCPUs (AMD EPYC).", "r²SCAN single point with band energies, 3 runs (10 atoms, 48 k-points): from 7 s (bands at 8 k-points) to 21 s (bands at 82 k-points) on 4 vCPUs, summing to 37 s.", "r²SCAN+SOC single point with band energies (10 atoms, 48 k-points, with a search for the band edges over many further k-points): 8 s on 16 vCPUs (AMD EPYC).", "Together these used 5.9 vCPU-minutes."]}}